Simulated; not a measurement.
{"formula": "C13H12O4", "space_group": "P2_1", "property": "band gap", "method": {"name": "HSE06, without phonons or spin–orbit coupling, but for the values that name the coupling", "program": "dft", "known_error": ""}, "notes": ["HSE06's band edges were sought on its k-mesh, at points where the ground state's bands lie at or near their edges, and where its own levels pointed to a narrower gap. So a place that symmetry doesn't fix is usually taken from those bands, and is only rough.", "Coordinates of k are in the reciprocal axes of the conventional cell."], "values": {"band_gap_eV": 3.78, "gap_type": "indirect", "valence_top_at": "zone-boundary point k = (0.5, 0.5, 0)", "conduction_bottom_at": "Γ", "least_direct_gap_eV": 4.03, "least_direct_gap_at": "near k = (0, 0.43, 0.25)", "band_gap_with_spin_orbit_eV": 3.78}, "structure": {"cell": {"a": 9.63, "b": 4.61, "c": 11.672, "beta": 99.41}, "sites": [["C", "2a", 0.0516, -0.0201, 0.2902], ["C", "2a", 0.116, 0.1541, 0.3968], ["C", "2a", 0.163, 1, 0.0476], ["C", "2a", 0.1818, 0.8387, 0.2533], ["C", "2a", 0.2086, 0.1575, 0.9595], ["C", "2a", 0.2387, 0.0059, 0.1603], ["C", "2a", 0.2417, 0.9719, 0.4493], ["C", "2a", 0.2791, 0.8086, 0.6383], ["C", "2a", 0.331, 0.3231, 0.983], ["C", "2a", 0.3623, 0.1669, 0.1829], ["C", "2a", 0.3575, 0.1407, 0.5208], ["C", "2a", 0.3758, 0.0528, 0.6309], ["C", "2a", 0.4082, 0.3249, 0.0945], ["H", "2a", -0.0022, 0.1214, 0.2216], ["H", "2a", 0.0437, 0.1942, 0.4574], ["H", "2a", 0.0679, 0.8697, 0.0289], ["H", "2a", 0.1314, 0.3646, 0.6846], ["H", "2a", 0.1549, 0.3619, 0.3712], ["H", "2a", 0.1567, 0.6172, 0.223], ["H", "2a", 0.1496, 0.1491, 0.872], ["H", "2a", 0.3657, 0.4494, 0.9147], ["H", "2a", 0.4103, 0.3145, 0.4829], ["H", "2a", 0.423, 0.1663, 0.2697], ["H", "2a", 0.4478, 0.1357, 0.7043], ["H", "2a", 0.5054, 0.4474, 0.1118], ["O", "2a", 0.0422, 0.2625, 0.6825], ["O", "2a", 0.2028, 0.7604, 0.5322], ["O", "2a", 0.2652, 0.6593, 0.7212], ["O", "2a", 0.2859, 0.8199, 0.3582]], "relaxed_in": "r²SCAN+rVV10", "starting_structure": "a measured one from the Crystallography Open Database"}, "ground_state": {"method": "r²SCAN+rVV10", "program": "dft", "energy_above_hull_meV_per_atom": 225, "band_gap_eV": 2.92, "magnetic_order": "none"}, "notes_on_the_results": {"notes": ["Spin–orbit coupling doesn't change the gap in r²SCAN on this structure, and so is taken not to change HSE06's.", "The remaining notes are on the crystal's structure and ground state.", "Its volume ends 8% smaller than in the measured structure from which it began. The calculation leaves out thermal and zero-point expansion."]}, "run_times": {"this_property": ["HSE06 single point with band energies (58 atoms, 30 k-points, bands at 7 k-points): 27 s on 32 vCPUs (AMD EPYC).", "r²SCAN single point, 2 runs (58 atoms): 11 s (24 k-points) and 28 s (84 k-points) on 16 vCPUs (Intel Xeon).", "r²SCAN single point with band energies, 2 runs (58 atoms, 24 k-points): 15 s (bands at 36 k-points) and 46 s (bands at 73 k-points) on 16 vCPUs.", "r²SCAN+SOC single point with band energies (58 atoms, 24 k-points, with a search for the band edges over many further k-points): 2.1 min on 16 vCPUs (Intel Xeon).", "Together these used 75 vCPU-minutes.", "Of these, the runs added for a study of the band edges with spin–orbit coupling (methods run: r²SCAN, r²SCAN+SOC) used 61 vCPU-minutes.", "A calculation may also rest on runs that weren't added for it."]}}